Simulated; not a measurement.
{"formula": "TlLaTiS4", "space_group": "P2_1/m", "property": "Bader charges", "method": {"name": "r²SCAN+rVV10, with Bader's analysis of the density", "program": "our DFT code", "known_error": "In our tests on over 100 crystals, our DFT code's and VASP's mean charges of an element differed by 0.01 e in the median, and by about 0.3 e at most, in perchlorates, where our DFT code's match a calculation with all the electrons."}, "notes": ["A Bader charge is not an oxidation state: in a salt it's usually smaller, and in an alloy it also counts how the atoms share the space.", "Our own script averages the atoms' charges, and gives any maximum of the density on a bond between two like atoms of a non-metal or metalloid to those atoms.", "The values leave out spin–orbit coupling.", "The remaining notes are on the crystal's structure and ground state.", "The gap in r²SCAN+rVV10 is typically 20 to 30% too narrow, by our tests."], "values": {"mean_charges_e": {"Tl": 0.68, "La": 1.94, "Ti": 1.76, "S": -1.09}, "mean_basin_volumes_Å3": {"Tl": 31.2, "La": 21.2, "Ti": 9.8, "S": 30.9}}, "structure": {"cell": {"a": 6.843, "b": 6.612, "c": 8.673, "beta": 108.48}, "sites": [["Tl", "2e", 0.214, 0.25, 0.434], ["La", "2e", 0.2685, 0.25, 0.9454], ["Ti", "2e", 0.7116, 0.25, 0.8074], ["S", "2e", 0.9109, 0.25, 0.0683], ["S", "2e", 0.9171, 0.25, 0.6503], ["S", "4f", 0.5104, 0.0086, 0.2253]], "relaxed_in": "r²SCAN+rVV10", "starting_structure": "a calculated one from the Alexandria database"}, "ground_state": {"method": "r²SCAN+rVV10", "program": "our DFT code", "energy_above_hull_meV_per_atom": 41, "magnetic_order": "none"}, "run_times": {"this_property": ["Our DFT code, r²SCAN+rVV10 single point with Bader charges (14 atoms, 96 k-points): 15 s on 16 vCPUs (Intel Xeon)."]}}